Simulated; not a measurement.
{"formula": "Ti5NbCo6", "space_group": "Immm", "property": "relaxed structure and formation energy", "method": {"name": "r²SCAN", "program": "dft", "known_error": "On magnetic metals in our tests, it missed measured formation enthalpies by 0.08 eV per atom and volumes by 2% on average. Its competing phases and elements may have used any of our builds. Put on one zero, their energies agreed within 0.13 meV per atom in nine of ten, but about one magnetic run in fifty ended in another state."}, "notes": ["A learned potential took the relaxation's first steps, and DFT finished it. No distortion of lower symmetry was looked for, except any that an order of spins or orbitals brings, so the crystal may be unstable against one.", "The hull is built from a list of measured and predicted phases of these elements, in the same method. Most of those were relaxed by a learned potential and then loosely by DFT, which in a few left the potential's cell as it was.", "In our tests the cohesive energies of 22 transition metals missed by 0.4 eV per atom on average, and a compound carries its elements' errors in proportion.", "The states at the Fermi level are averaged over about 0.1 eV.", "A label such as Ti1 counts that element's sites, in the structure's order.", "The formation energy is relative to ω-Ti (lower in r²SCAN than its usual form), bcc Nb and ferromagnetic fcc Co (lower in r²SCAN than its usual form).", "Our list of phases has no other structure of this formula, so none was compared.", "r²SCAN puts the magnetic metals Cr, Fe and Co too low in energy beside many of their compounds, so one that has been made can seem unstable, most of all where that element is among its competing phases. In our tests, the formation energies of CoSb, Co₂P, Zr₂Co, HfCo₂, FeGe, FeSi and Cr₃Si lay about 0.1 to 0.2 eV per atom above measured ones, but those of Pt's alloys with Cr or Fe (CrPt₃, FePt, FePt₃ and Fe₃Pt) lay about as far below.", "r²SCAN can give a metal moments that are too large, or that the real one lacks, and can choose the wrong order."], "values": {"formation_energy_eV_per_atom": -0.35, "energy_above_hull_meV_per_atom": 11, "cohesive_energy_eV_per_atom": 5.2, "band_gap_eV": 0.0, "states_at_fermi_level_per_eV_per_atom": 0.68, "unenhanced_sommerfeld_coefficient_mJ_per_K2_per_mol_of_atoms": 1.6, "density_g_per_cm3": 7.0, "volume_Å3_per_atom": 13.55, "magnetic_order": "ferromagnetic", "kind_of_order_is_decided_in_this_method": true, "net_moment_μB_per_formula_unit": 6.56, "dimensions_of_bonding": 3, "is_polar": false, "nearest_neighbours_Å": {"Ti–Co": 2.57, "Nb–Co": 2.63}, "neighbours": {"Ti1": "8 Co (4 at 2.58 and 4 at 2.61 Å), 4 Ti at 3.01 Å and 2 Nb at 3.01 Å", "Ti2": "8 Co (2 at 2.57, 4 at 2.61 and 2 at 2.62 Å), 2 Nb at 3.00 Å and 4 Ti (2 at 3.00 and 2 at 3.01 Å)", "Ti3": "8 Co (2 at 2.58 and 6 at 2.59 Å) and 6 Ti (2 at 3.00 and 4 at 3.01 Å)", "Nb": "8 Co at 2.63 Å and 6 Ti (4 at 3.00 and 2 at 3.01 Å)", "Co1": "6 Ti (4 at 2.58 and 2 at 2.62 Å), 2 Nb at 2.63 Å and 6 Co (1 at 2.92, 4 at 3.02 and 1 at 3.10 Å)", "Co2": "7 Ti (1 at 2.57, 3 at 2.59 and 3 at 2.61 Å), 1 Nb at 2.63 Å and 6 Co (3 at 2.97, 2 at 3.02 and 1 at 3.05 Å)"}, "lowest_mixture_of_other_formulas": [{"formula": "TiCo", "space_group": "Pm-3m", "share_of_atoms": 0.833, "formation_energy_eV_per_atom": -0.408, "structure_is_from": "the Materials Project"}, {"formula": "NbCo", "space_group": "Pm-3m", "share_of_atoms": 0.167, "formation_energy_eV_per_atom": -0.127, "structure_is_from": "the Materials Project"}], "energy_above_that_mixture_meV_per_atom": 11}, "structure": {"cell": {"a": 4.242, "b": 6.022, "c": 12.732}, "sites": [["Ti", "2a", 0, 0, 0], ["Ti", "4i", 0, 0, 0.3337], ["Ti", "4j", 0.5, 0, 0.1673], ["Nb", "2d", 0.5, 0, 0.5], ["Co", "4h", 0, 0.2575, 0.5], ["Co", "8l", 0, 0.2467, 0.1686]], "relaxed_in": "r²SCAN", "before_relaxation": {"source": "a calculated one from the Alexandria database", "space_group": "Immm", "cell": {"a": 4.091, "b": 6.532, "c": 11.861}, "sites": [["Ti", "2a", 0, 0, 0], ["Ti", "4i", 0, 0, 0.3505], ["Ti", "4j", 0.5, 0, 0.1815], ["Nb", "2d", 0.5, 0, 0.5], ["Co", "4h", 0, 0.2883, 0.5], ["Co", "8l", 0, 0.2249, 0.1683]]}}, "notes_on_the_results": {"notes": ["The relaxed crystal is itself among the listed phases, one from Alexandria."]}, "run_times": {"relaxation_and_ground_state": ["The learned potential PET-OMat, first guess at the structure, which DFT may not use (12 atoms): 9 s on 4 vCPUs (AMD EPYC).", "r²SCAN single point (12 atoms, 72 k-points, spin-polarised): 45 s on 4 vCPUs (Intel Xeon).", "r²SCAN single point (12 atoms, 300 k-points, spin-polarised, light settings): 30 s on 16 vCPUs (AMD EPYC).", "r²SCAN relaxation, 6 runs (spin-polarised): from 22 s (12 atoms, 243 k-points, 4 steps) to 75 s (24 atoms, 135 k-points, 6 steps) on 16 vCPUs (AMD EPYC), summing to 3.9 min.", "r²SCAN single point, 6 runs (12 atoms, 243 k-points, light settings): from 13 s to 35 s (spin-polarised) on 4 vCPUs (AMD EPYC), summing to 2.7 min.", "r²SCAN single point, 22 runs (spin-polarised): from 11 s (12 atoms, 320 k-points, light settings) to 81 s (24 atoms, 288 k-points) on 16 vCPUs (AMD EPYC), summing to 11 min.", "r²SCAN single point with band energies (12 atoms, 540 k-points, bands at 210 k-points, spin-polarised): 31 s on 16 vCPUs (AMD EPYC).", "Together these used 4.4 vCPU-hours."]}}